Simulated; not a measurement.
{"formula": "Sr2Cu4InSn3", "space_group": "P-4m2", "property": "orbital make-up of the electronic states", "method": {"name": "r²SCAN, with Löwdin's projections of the states", "program": "our DFT code", "known_error": "In our tests on 61 crystals, our DFT code and VASP agreed within 0.05 eV on a centre and 1 point on a share nine times in ten, but another choice of orbitals often changes a share by 10 to 60% of itself, and typically moves a centre by 0.1 eV, or by 0.3 for an early metal's d and 0.7 for a metal's p."}, "notes": ["Our DFT code projects the states on free atoms' orbitals, made orthogonal by Löwdin's method, and our own script averages over energy, so counts and shares are approximate.", "A shell's centre is the mean energy of the middle 80% of its filled states, over all its element's atoms, and its marks are the means around their 10% and 90% points. Its count includes its share of the bonds, so a formally empty shell has one too.", "Energies are from the Fermi level, and states are counted down to −12 eV, or −17 for In 5s, In 5p, Sn 5s and Sn 5p. A shell may have gaps between its marks, so its centre is a mean and needn't be a level. Weight in a distant band can pull a mark far out, and the centre too.", "Densities of states are of both spins, and are converged to about 5%, except beside narrow peaks and in dips. Those at the Fermi level are averaged over about 0.1 eV, so beside a steep edge they take in its tail.", "The rest of the states lies in shells that aren't named, such as most elements' outer s, or in no orbital, as between the atoms. Most metals' empty p shells aren't projected on, so their neighbours' counts and shares take in part of that weight.", "The empty d shell of Sr is projected on for the shares, and not for the counts.", "The d shell of Sr is wide enough to take in part of the neighbours' states, so its weight at the Fermi level can be too high.", "These states are calculated without spin–orbit coupling, which would split In 5p and Sn 5p."], "values": {"filled_shells": {"Cu 3d": {"electrons_per_atom": 9.8, "centre_eV": -3.14, "lower_mark_eV": -3.8, "upper_mark_eV": -2.4}, "In 5s": {"electrons_per_atom": 1.4, "centre_eV": -5.52, "lower_mark_eV": -8.8, "upper_mark_eV": -1.5}, "In 5p": {"electrons_per_atom": 2.5, "centre_eV": -2.81, "lower_mark_eV": -7.7, "upper_mark_eV": -0.4}, "Sn 5s": {"electrons_per_atom": 1.6, "centre_eV": -7.44, "lower_mark_eV": -9.1, "upper_mark_eV": -2.5}, "Sn 5p": {"electrons_per_atom": 3.4, "centre_eV": -2.52, "lower_mark_eV": -5.0, "upper_mark_eV": -0.5}}, "states_at_the_fermi_level_per_eV_per_atom": 0.4, "mean_states_per_eV_per_atom_in_ranges_from_the_fermi_level": {"−1.5 to 0 eV": 0.48, "−0.3 to 0 eV": 0.42, "0 to 0.3 eV": 0.37, "0 to 1.5 eV": 0.32}, "shares_at_the_fermi_level_percent": {"Sn 5p": 41, "Sr 4d": 21, "Cu 3d": 12, "In 5p": 11, "Sn 5s": 4, "In 5s": 2, "the rest": 9}, "states_at_the_fermi_level_per_eV_per_atom_of_its_element": {"Sr 4d": 0.43, "Cu 3d": 0.12, "In 5s": 0.091, "In 5p": 0.43, "Sn 5s": 0.049, "Sn 5p": 0.54}}, "structure": {"cell": {"a": 4.507, "c": 10.833}, "sites": [["Sr", "2g", 0, 0.5, 0.2402], ["Cu", "1a", 0, 0, 0], ["Cu", "1b", 0.5, 0.5, 0], ["Cu", "2g", 0, 0.5, 0.6356], ["In", "1c", 0.5, 0.5, 0.5], ["Sn", "1d", 0, 0, 0.5], ["Sn", "2g", 0, 0.5, 0.8758]], "relaxed_in": "r²SCAN", "starting_structure": "a calculated one from the Alexandria database"}, "ground_state": {"method": "r²SCAN", "program": "our DFT code", "energy_above_hull_meV_per_atom": 28, "magnetic_order": "none"}, "notes_on_the_results": {"notes": ["Within 1.5 eV of the Fermi level the density of states, per eV and atom and averaged over about 0.1 eV, is highest (0.57) at −1.05 eV. Within 1.5 eV of the Fermi level it is lowest (0.17) at the upper end of that range."]}, "run_times": {"this_property": ["Our DFT code, r²SCAN single point with density of states, 2 runs (10 atoms, 256 k-points, 1,350-point k-mesh for the density of states): 34 to 39 s each on 16 vCPUs (AMD EPYC).", "Of these, the runs added for the analysis of the shells (methods run: r²SCAN) used 9.1 vCPU-minutes.", "Of these, the runs added for the analysis of the Fermi level (methods run: r²SCAN) used 10 vCPU-minutes.", "A calculation may also rest on runs that weren't added for it."]}}